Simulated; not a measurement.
{"formula": "NH4VO2(SO4)·3H2O", "space_group": "P2_1", "property": "spin–orbit splittings at the band edges", "method": {"name": "r²SCAN with spin–orbit coupling", "program": "dft", "known_error": "In our tests on 11 semiconductors with no atom heavier than tellurium, r²SCAN's split-off energies were typically 5% under the measured ones (in Carrier and Wei, arXiv:cond-mat/0403409), while its gaps are usually too narrow, and its spin splittings have had only one test against measurement (Sakano et al., arXiv:1205.3005)."}, "notes": ["The bands, and so the gap, were made self-consistent with spin–orbit coupling, with no atom moved.", "Coordinates of k are in the reciprocal axes of the conventional cell.", "The remaining notes are on the crystal's structure and ground state.", "In our tests on thirteen oxides of pentavalent V, the gap in r²SCAN was from 13% narrower than the measured one to 30% wider, and more often wider."], "values": {"r²SCAN_gap_without_the_coupling_eV": 3.3, "r²SCAN_gap_with_the_coupling_eV": 3.3, "valence_top_at": "near k = (0.17, 0, −0.5)", "conduction_bottom_at": "zone-boundary point k = (0.5, 0, 0)", "valence_spin_splitting_meV": 2, "conduction_spin_splitting_meV": 0, "conduction_spin_splitting_coefficient_α_eV_Å": "under 0.05"}, "structure": {"cell": {"a": 6.178, "b": 9.669, "c": 6.612, "beta": 108.3}, "sites": [["N", "2a", 0.1908, 0.0016, 0.1738], ["H", "2a", 0.0385, 0.1192, 0.6603], ["H", "2a", 0.0696, 0.0027, 0.2502], ["H", "2a", 0.1151, 0.0212, 0.0144], ["H", "2a", 0.1827, 0.6218, 0.2595], ["H", "2a", 0.275, 0.5682, 0.6922], ["H", "2a", 0.267, 0.9056, 0.1914], ["H", "2a", 0.3123, 0.435, 0.8247], ["H", "2a", 0.3086, 0.0774, 0.2343], ["H", "2a", 0.382, 0.6977, 0.0668], ["H", "2a", 0.4698, 0.2083, 0.6978], ["V", "2a", 0.1179, 0.35, 0.3844], ["S", "2a", 0.4213, 0.8591, 0.7274], ["O", "2a", 0.0389, 0.2911, 0.146], ["O", "2a", 0.0564, 0.5627, 0.2754], ["O", "2a", 0.1862, 0.2114, 0.5369], ["O", "2a", 0.1831, 0.8819, 0.5794], ["O", "2a", 0.2119, 0.4754, 0.6931], ["O", "2a", 0.3737, 0.7213, 0.2069], ["O", "2a", 0.4342, 0.4029, 0.407], ["O", "2a", 0.4539, 0.7116, 0.7806], ["O", "2a", 0.4668, 0.9459, 0.9149]], "relaxed_in": "r²SCAN+rVV10", "starting_structure": "a calculated one from the Materials Project"}, "ground_state": {"method": "r²SCAN+rVV10", "program": "dft", "energy_above_hull_meV_per_atom": 8, "magnetic_order": "none"}, "notes_on_the_results": {"notes": ["Without the coupling, neither edge is a threefold level that lies clear of the other bands, so no split-off energy is given.", "Spins at the valence edge: the band's two branches lie 1.5 meV apart. The edge lies 0.179 Å⁻¹ from the zone-boundary point k = (0, 0, 0.5), where time reversal makes them meet, and 1.7 meV higher than the band there. That is more than the splitting, so the edge has been moved by something else, and no linear coefficient describes it.", "Spins at the conduction edge: the band's two branches lie within 1 meV of each other. Near the zone-boundary point k = (0.5, 0, 0) they have no splitting that is linear in k, or one with a coefficient under 0.05 eV Å. The fit gives about 0.022, which is too small to be resolved here."]}, "run_times": {"this_property": ["r²SCAN single point (44 atoms, 24 k-points): 18 s on 4 vCPUs (AMD EPYC).", "r²SCAN single point (44 atoms, 100 k-points): 43 s on 16 vCPUs (Intel Xeon).", "r²SCAN single point with band energies, 3 runs (44 atoms, 24 k-points): from 14 s (bands at 20 k-points) to 28 s (bands at 88 k-points) on 16 vCPUs (AMD EPYC), summing to 57 s.", "r²SCAN+SOC single point with band energies (44 atoms, 24 k-points, with a search for the band edges over many further k-points): 78 s on 16 vCPUs (AMD EPYC).", "Together these used 49 vCPU-minutes."]}}